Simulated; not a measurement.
{"formula": "TaCoPd", "space_group": "Cmcm", "property": "orbital make-up of the electronic states", "method": {"name": "r²SCAN, with Löwdin's projections of the states", "program": "our DFT code", "known_error": "In our tests on 61 crystals, our DFT code and VASP agreed within 0.05 eV on a centre and 1 point on a share nine times in ten, but another choice of orbitals often changes a share by 10 to 60% of itself, and typically moves a centre by 0.1 eV, or by 0.3 for an early metal's d and 0.7 for a metal's p."}, "notes": ["Our DFT code projects the states on free atoms' orbitals, made orthogonal by Löwdin's method, and our own script averages over energy, so counts and shares are approximate.", "A shell's centre is the mean energy of the middle 80% of its filled states, over all its element's atoms, and its marks are the means around their 10% and 90% points. Its count includes its share of the bonds, so a formally empty shell has one too.", "Energies are from the Fermi level, and states are counted down to −12 eV, or −17 for Ta 5d. A shell may have gaps between its marks, so its centre is a mean and needn't be a level. Weight in a distant band can pull a mark far out, and the centre too.", "Densities of states are of both spins, and are converged to about 5%, except beside narrow peaks and in dips. Those at the Fermi level are averaged over about 0.1 eV, so beside a steep edge they take in its tail.", "The rest of the states lies in shells that aren't named, such as most elements' outer s, or in no orbital, as between the atoms. Most metals' empty p shells aren't projected on, so their neighbours' counts and shares take in part of that weight.", "These states are calculated without spin–orbit coupling, which would split Ta 5d.", "The remaining notes are on the crystal's structure and ground state.", "r²SCAN puts the magnetic metals Cr, Fe and Co too low in energy beside many of their compounds, so one that has been made can seem unstable, most of all where that element is among its competing phases.", "r²SCAN can give a metal moments that are too large, or that the real one lacks, and can choose the wrong order."], "structure": {"cell": {"a": 3.082, "b": 13.057, "c": 4.269}, "sites": [["Ta", "4c", 0, 0.0939, 0.25], ["Co", "4c", 0, 0.4393, 0.25], ["Pd", "4c", 0, 0.7707, 0.25]], "relaxed_in": "r²SCAN", "starting_structure": "a calculated one from the Alexandria database"}, "values": {"filled_shells": {"Ta 5d": {"electrons_per_atom": 4.0, "centre_eV": -2.95, "lower_mark_eV": -5.3, "upper_mark_eV": -0.8}, "Co 3d": {"electrons_per_atom": 7.8, "centre_eV": -2.43, "lower_mark_eV": -4.2, "upper_mark_eV": -0.9}, "Pd 4d": {"electrons_per_atom": 9.2, "centre_eV": -3.6, "lower_mark_eV": -5.4, "upper_mark_eV": -1.5}}, "states_at_the_fermi_level_per_eV_per_atom": 0.46, "mean_states_per_eV_per_atom_in_ranges_from_the_fermi_level": {"−1.5 to 0 eV": 0.91, "−0.3 to 0 eV": 0.37, "0 to 0.3 eV": 0.53, "0 to 1.5 eV": 0.64}, "shares_at_the_fermi_level_percent": {"Ta 5d": 38, "Co 3d": 32, "Pd 4d": 11, "the rest": 20}, "states_at_the_fermi_level_per_eV_per_atom_of_its_element": {"Ta 5d": 0.52, "Co 3d": 0.44, "Pd 4d": 0.16}}, "ground_state": {"method": "r²SCAN", "program": "our DFT code", "energy_above_hull_meV_per_atom": 14, "magnetic_order": "antiferromagnetic"}, "notes_on_the_results": {"notes": ["Within 1.5 eV of the Fermi level the density of states, per eV and atom and averaged over about 0.1 eV, is highest (1.65) at −1.20 eV. Within 1.5 eV of the Fermi level it is lowest (0.36) at −0.15 eV."]}, "run_times": {"this_property": ["Our DFT code, r²SCAN single point with density of states (6 atoms, 1,152 k-points, 7,260-point k-mesh for the density of states, spin-polarised): 2.6 min on 16 vCPUs (AMD EPYC)."]}}